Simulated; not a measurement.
{"property": "migration barrier, by several methods", "host": "ZnS", "host_structure": "zinc-blende", "defect": "interstitial As", "charge": -1, "unpaired_electrons": 0, "definition": "The highest point of the lowest path that was found on which the guest can travel without end in at least one direction, counted from the defect's lowest form (a form is a relaxed local minimum), at a fixed charge and spin. As for diffusion in equilibrium, the path needn't pass through that form, though a guest that starts there has to get out of it first. The guest may take a host atom's site while that atom stays beside it (within 3.3 Å for the lowest form, unless the path has a lower one, and about 4.7 Å on the way, or 0.3 Å more in the larger cell). It leaves out the energy to form the defect, and any trapping at others. That path is r²SCAN's, for travel in all three dimensions. A rough first look in r²SCAN tried the charges +3, +1, 0 and −1. This one was taken as the lowest of those over part of the gap. It needn't be the stable one at a given Fermi level.", "in_every_method": "The structures are r²SCAN's, in fixed supercells on the host's r²SCAN lattice, and the other methods' values are at those. A method shares the doubts of those that it builds on. There is no zero-point, thermal or spin–orbit term, and the two functionals have no added dispersion term. The values are for supercells with no spin polarisation, and a state with opposite moments on two parts of the defect can be lower. A charged cell has a uniform background, and no correction, which would nearly cancel in a barrier.", "check_against_measurements": "Only the two functionals were set against measurements of anything like this defect. The search can miss a lower form or path, which no later method would mend, and a measured barrier can include trapping or be along a harder direction.", "methods": [{"method": "r²SCAN", "program": "dft", "how": "Plane-wave PAW DFT, on the host's r²SCAN lattice, with the supercell fixed and all atoms free. Forms were relaxed from many starts and joined by climbing-image elastic bands, in r²SCAN at 420 eV, in 64 sites with 2×2×2 k-points. The search then went on from its low forms and hops in 216 sites with one mean-value k-point. In all it took 119 relaxations and 91 bands in r²SCAN. r²SCAN's barrier is from single points on the deciding structures, at 520 eV with 2×2×2 k-points. Those runs were made earlier, and aren't among the times below.", "known_error": "It missed 10 loosely measured barriers of interstitials, most in nitrides, by 0.43 eV on average (at worst 1.15 too low).", "barrier_eV": 0.59}, {"method": "HSE06", "program": "dft", "how": "r²SCAN's value, plus the change from r²SCAN to HSE06 in self-consistent single points, in 64 sites at 520 eV with 2×2×2 k-points.", "known_error": "With its own structures it did about as well as r²SCAN on those.", "barrier_eV": 0.52}, {"method": "RPA+ on r²SCAN's orbitals", "program": "dft", "how": "r²SCAN's value, plus the change from r²SCAN to exact exchange with random-phase correlation and a local short-range correction, evaluated once on r²SCAN's orbitals. That is for the whole cell of 64 sites at 500 eV, without the cores' correlation, at the one k-point (½, ½, 0).", "known_error": "It wasn't checked on this sort of defect, and was no nearer than r²SCAN to other guests' measured barriers. Another k-point moved its change by up to 0.24 eV in a test with a small gap, and by 0.03 or less in four others.", "barrier_eV": 0.48, "each_run_with_its_scf": ["15.1 minutes on 32 vCPUs, with 18 GiB", "15.1 minutes on 32 vCPUs, with 18 GiB"]}, {"method": "RPA+ on HSE06's orbitals", "program": "dft", "how": "HSE06's value, plus the change from HSE06 to exact exchange with random-phase correlation and a local short-range correction, evaluated once on HSE06's orbitals. That is for the whole cell of 64 sites at 500 eV, without the cores' correlation, at the one k-point (½, ½, 0).", "known_error": "It wasn't checked on this sort of defect, and was no nearer than r²SCAN to other guests' measured barriers. Other k-points moved its change by up to 0.05 eV in five hops in Si and Ge.", "barrier_eV": 0.49, "each_run_with_its_scf": ["21.1 minutes on 32 vCPUs, with 24 GiB", "20.3 minutes on 32 vCPUs, with 24 GiB"]}, {"method": "CCSD(T) embedded in RPA+", "program": "dft", "how": "The value in RPA+ on HSE06's orbitals, plus the change when coupled cluster with singles, doubles and perturbative triples replaces it for a region around the defect, in the same cell and at the same k-point. It keeps about 8 to 11 virtual natural orbitals for each occupied one, with an MP2 correction for more. The rest of the crystal stays in RPA+.", "known_error": "It wasn't checked on this sort of defect, and was no nearer than r²SCAN to other guests' measured barriers. A larger region or more virtual orbitals moved it by up to 0.03 eV in five simple closed-shell hops.", "why_null": "It wasn't run, since a region of whole shells, with all the nearest neighbours of the atoms that change, would have over about 48 occupied orbitals, the limit that was set for these machines' memory.", "barrier_eV": null}], "structures": {"about": "r²SCAN's places in the smaller cell, in Å, of the atoms near the change, at the minimum and then at the saddle, where like atoms are paired by nearness. The saddle needn't lie beside the minimum, so the arrows needn't show a single hop, and an atom's periodic image may be nearer to the guest than the place that is shown.", "unit_cell_ang": [[5.389, 0.0, 0.0], [0.0, 5.389, 0.0], [0.0, 0.0, 5.389]], "supercell_ang": [[0.0, -10.778, 0.0], [-10.778, 0.0, 0.0], [0.0, 0.0, -10.778]], "atoms": ["As 0.00 0.00 0.00 → 1.31 0.20 1.39", "S 0.90 3.01 -2.35 → -0.04 2.69 -2.72", "S -1.01 2.35 -2.43 → -0.41 0.20 -0.44", "Zn -1.36 -1.36 -1.34 → -1.48 -1.49 -1.43", "Zn 1.55 4.15 -4.17 → 1.32 4.01 -4.00", "Zn 1.27 -1.40 1.37 → 1.32 -2.06 1.39", "Zn -1.62 1.10 -4.20 → -1.39 1.29 -3.99", "Zn 1.66 1.19 -1.15 → 1.36 1.36 -1.33", "Zn -1.72 4.10 -1.13 → -1.42 3.92 -1.31", "Zn -1.38 1.31 1.36 → -1.22 1.25 1.47", "S 2.67 -0.09 2.77 → 3.04 0.20 3.22", "Zn 4.07 1.24 1.49 → 3.84 1.24 1.31", "Zn 1.31 1.29 4.05 → 1.27 1.36 4.11", "S 2.81 5.43 -2.65 → 2.68 5.34 -2.71", "S -2.88 -0.16 -2.68 → -2.80 -0.05 -2.70", "S 2.87 2.69 0.19 → 2.69 2.81 -0.04", "S -2.93 2.64 0.20 → -2.72 2.63 0.09", "S -0.03 2.67 2.76 → -0.06 2.81 2.82"]}, "run_times": ["r²SCAN single point, in the DFT code, 2 runs (65 atoms): 13 s each on 16 vCPUs (AMD EPYC).", "HSE06 single point, in the DFT code, 2 runs (65 atoms): 102 to 141 s each on 16 vCPUs (AMD EPYC).", "RPA+ single point on r²SCAN's orbitals, in the DFT code, 2 runs (65 atoms): 906 s each on 32 vCPUs (AMD EPYC).", "RPA+ single point on HSE06's orbitals, in the DFT code, 2 runs (65 atoms): 1,222 to 1,269 s each on 32 vCPUs (AMD EPYC)."]}